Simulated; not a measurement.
{"formula": "MgCd3(SeO3)4", "space_group": "P-1", "property": "Bader charges", "method": {"name": "r²SCAN, with Bader's analysis of the density", "program": "our DFT code", "known_error": "In our tests on over 100 crystals, our DFT code's and VASP's mean charges of an element differed by 0.01 e in the median, and by about 0.3 e at most, in perchlorates, where our DFT code's match a calculation with all the electrons."}, "notes": ["Sites are numbered by element in the order of the structure's list, and are given only where an element's atoms differ by 0.05 e or more.", "A Bader charge is not an oxidation state: in a salt it's usually smaller, and in an alloy it also counts how the atoms share the space.", "Our own script averages the atoms' charges, and gives any maximum of the density on a bond between two like atoms of a non-metal or metalloid to those atoms.", "The remaining notes are on the crystal's structure and ground state.", "The gap in r²SCAN is typically 20 to 30% too narrow, by our tests."], "structure": {"cell": {"a": 8.289, "b": 8.422, "c": 9.516, "alpha": 86.2, "beta": 64.74, "gamma": 78.7}, "sites": [["Mg", "1a", 0, 0, 0], ["Mg", "1g", 0, 0.5, 0.5], ["Cd", "2i", 0.1689, 0.0321, 0.315], ["Cd", "2i", 0.2582, 0.5933, 0.1431], ["Cd", "2i", 0.3641, 0.2128, 0.9058], ["Se", "2i", 0.0172, 0.668, 0.809], ["Se", "2i", 0.2039, 0.1769, 0.6259], ["Se", "2i", 0.3701, 0.6508, 0.4101], ["Se", "2i", 0.4312, 0.7852, 0.8367], ["O", "2i", 0.0345, 0.3412, 0.6648], ["O", "2i", 0.0421, 0.3139, 0.3438], ["O", "2i", 0.0882, 0.1361, 0.1194], ["O", "2i", 0.1205, 0.0344, 0.5684], ["O", "2i", 0.1412, 0.426, 0.0528], ["O", "2i", 0.1794, 0.1135, 0.8053], ["O", "2i", 0.2159, 0.8199, 0.9809], ["O", "2i", 0.2767, 0.4998, 0.3819], ["O", "2i", 0.3277, 0.7812, 0.2732], ["O", "2i", 0.4066, 0.404, 0.6991], ["O", "2i", 0.4777, 0.052, 0.1562], ["O", "2i", 0.4788, 0.3471, 0.0594]], "relaxed_in": "r²SCAN", "starting_structure": "a measured one from the Crystallography Open Database"}, "values": {"mean_charges_e": {"Mg": 1.78, "Cd": 1.4, "Se": 2.05, "O": -1.18}, "charges_of_unlike_sites_e": {"O1": -1.23, "O2": -1.22, "O3": -1.21, "O4": -1.16, "O5": -1.12, "O6": -1.22, "O7": -1.22, "O8": -1.21, "O9": -1.16, "O10": -1.14, "O11": -1.16, "O12": -1.15}, "mean_basin_volumes_Å3": {"Mg": 4.7, "Cd": 14.7, "Se": 17.2, "O": 14.6}}, "ground_state": {"method": "r²SCAN", "program": "our DFT code", "energy_above_hull_meV_per_atom": 0, "magnetic_order": "none"}, "run_times": {"this_property": ["Our DFT code, r²SCAN single point with Bader charges (40 atoms, 80 k-points): 50 s on 16 vCPUs (AMD EPYC)."]}}